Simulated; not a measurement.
{"formula": "CaTi2O4", "space_group": "Cmcm", "property": "shifts of the vibrations at Γ with pressure", "method": {"name": "harmonic modes at Γ, from force constants by displacements in r²SCAN+U, in cells with 2% less and more volume, with the shape and atoms relaxed, in the same magnetic order", "program": "The DFT code, with our own scripts for the modes and their slopes", "known_error": "We haven't tested a magnet's slopes against measurement, but in 14 insulators without moments, half of 62 measured slopes, all under 10 cm⁻¹ per GPa, were met within 0.4."}, "notes": ["A Grüneisen parameter is −d ln ν/d ln V, and a slope is that times the frequency over the bulk modulus, both at zero pressure and 0 K.", "In our tests, two codes' Grüneisen parameters differed by up to 0.15 for lines above 170 cm⁻¹, and mostly by up to 0.4 for those from 90 to 150, and none under 90 was compared. For a line near 90 cm⁻¹ that pressure softens fast, they were −5.9 and −4.4.", "Polar modes are taken at their transverse frequencies.", "The magnetic order lowers the symmetry, and so splits some lines. Their means are given.", "The remaining notes are on the crystal's structure and ground state.", "r²SCAN+U can choose the wrong magnetic order, or give one to a crystal that really has none.", "A U can give moments to a compound with one d electron that really has none, as it does the metal SrVO₃, and VO₂, whose ions really pair."], "caution": "The crystal's structure or ground state is in some doubt; see the notes after the results.", "structure": {"cell": {"a": 3.094, "b": 10.025, "c": 9.986}, "sites": [["Ca", "4c", 0, 0.1142, 0.25], ["Ti", "8f", 0, 0.368, 0.0678], ["O", "4a", 0, 0, 0], ["O", "4c", 0, 0.4408, 0.25], ["O", "8f", 0, 0.2722, 0.6072]], "relaxed_in": "r²SCAN+U (U = 1.4 eV on Ti)", "starting_structure": "a measured one from the Crystallography Open Database"}, "values": {"highest_mode_slope_cm-1_per_GPa": 4.8, "highest_mode_gruneisen_parameter": 1.18, "least_gruneisen_parameter_of_modes_from_50_cm-1": 0.74, "modes": [{"frequency_cm-1": 109, "symmetry": "Au", "allowed_in": "neither Raman nor infrared", "gruneisen_parameter": 1.2, "slope_cm-1_per_GPa": 0.7, "kinetic_energy_and_motion": "Ti 78%, O 22%"}, {"frequency_cm-1": 110, "symmetry": "B1u", "allowed_in": "infrared", "gruneisen_parameter": 0.9, "slope_cm-1_per_GPa": 0.6, "kinetic_energy_and_motion": "O 44%, Ti 42%"}, {"frequency_cm-1": 172, "symmetry": "B1g", "allowed_in": "Raman", "gruneisen_parameter": 1.55, "slope_cm-1_per_GPa": 1.5, "kinetic_energy_and_motion": "Ca 74%, O 18%"}, {"frequency_cm-1": 186, "symmetry": "Ag", "allowed_in": "Raman", "gruneisen_parameter": 1.18, "slope_cm-1_per_GPa": 1.2, "kinetic_energy_and_motion": "Ca 69%, O 16%, Ti 15%"}, {"frequency_cm-1": 192, "symmetry": "B1u", "allowed_in": "infrared", "gruneisen_parameter": 1.4, "slope_cm-1_per_GPa": 1.5, "kinetic_energy_and_motion": "O 37%, Ti 37%, Ca 26%"}, {"frequency_cm-1": 199, "symmetry": "B3u", "allowed_in": "infrared", "gruneisen_parameter": 1.78, "slope_cm-1_per_GPa": 2.0, "kinetic_energy_and_motion": "Ca 61%, Ti 32%"}, {"frequency_cm-1": 209, "symmetry": "B3g", "allowed_in": "Raman", "gruneisen_parameter": 1.81, "slope_cm-1_per_GPa": 2.1, "kinetic_energy_and_motion": "Ca 60%, Ti 39%"}, {"frequency_cm-1": 212, "symmetry": "B2u", "allowed_in": "infrared", "gruneisen_parameter": 1.17, "slope_cm-1_per_GPa": 1.4, "kinetic_energy_and_motion": "O 57%, Ti 35%"}, {"frequency_cm-1": 224, "symmetry": "B2g", "allowed_in": "Raman", "gruneisen_parameter": 1.74, "slope_cm-1_per_GPa": 2.2, "kinetic_energy_and_motion": "Ti 97%"}, {"frequency_cm-1": 229, "symmetry": "B1g", "allowed_in": "Raman", "gruneisen_parameter": 2.04, "slope_cm-1_per_GPa": 2.6, "kinetic_energy_and_motion": "Ti 88%"}, {"frequency_cm-1": 258, "symmetry": "B3g", "allowed_in": "Raman", "gruneisen_parameter": 0.82, "slope_cm-1_per_GPa": 1.2, "kinetic_energy_and_motion": "Ti 52%, Ca 35%"}, {"frequency_cm-1": 269, "symmetry": "B2u", "allowed_in": "infrared", "gruneisen_parameter": 1.37, "slope_cm-1_per_GPa": 2.1, "kinetic_energy_and_motion": "Ca 40%, Ti 32%, O 28%"}, {"frequency_cm-1": 304, "symmetry": "B1u", "allowed_in": "infrared", "gruneisen_parameter": 1.46, "slope_cm-1_per_GPa": 2.5, "kinetic_energy_and_motion": "O 40%, Ca 39%, Ti 21%"}, {"frequency_cm-1": 311, "symmetry": "Ag", "allowed_in": "Raman", "gruneisen_parameter": 0.99, "slope_cm-1_per_GPa": 1.7, "kinetic_energy_and_motion": "Ti 93%"}, {"frequency_cm-1": 322, "symmetry": "B2u", "allowed_in": "infrared", "gruneisen_parameter": 0.74, "slope_cm-1_per_GPa": 1.4, "kinetic_energy_and_motion": "O 53%, Ca 30%, Ti 17%"}, {"frequency_cm-1": 325, "symmetry": "B3u", "allowed_in": "infrared", "gruneisen_parameter": 1.33, "slope_cm-1_per_GPa": 2.4, "kinetic_energy_and_motion": "O 79%, Ca 17%"}, {"frequency_cm-1": 331, "symmetry": "B1g", "allowed_in": "Raman", "gruneisen_parameter": 1.1, "slope_cm-1_per_GPa": 2.1, "kinetic_energy_and_motion": "O 85%"}, {"frequency_cm-1": 364, "symmetry": "Ag", "allowed_in": "Raman", "gruneisen_parameter": 1.92, "slope_cm-1_per_GPa": 4.0, "kinetic_energy_and_motion": "O 61%, Ca 27%"}, {"frequency_cm-1": 369, "symmetry": "B2u", "allowed_in": "infrared", "gruneisen_parameter": 2.4, "slope_cm-1_per_GPa": 5.0, "kinetic_energy_and_motion": "O 66%, Ti 32%; stretches Ti–O"}, {"frequency_cm-1": 372, "symmetry": "Au", "allowed_in": "neither Raman nor infrared", "gruneisen_parameter": 2.46, "slope_cm-1_per_GPa": 5.2, "kinetic_energy_and_motion": "O 79%, Ti 21%; stretches Ti–O"}, {"frequency_cm-1": 379, "symmetry": "B3g", "allowed_in": "Raman", "gruneisen_parameter": 0.75, "slope_cm-1_per_GPa": 1.6, "kinetic_energy_and_motion": "Ti 90%"}, {"frequency_cm-1": 383, "symmetry": "B3u", "allowed_in": "infrared", "gruneisen_parameter": 2.32, "slope_cm-1_per_GPa": 5.0, "kinetic_energy_and_motion": "O 83%; stretches Ti–O"}, {"frequency_cm-1": 392, "symmetry": "B1u", "allowed_in": "infrared", "gruneisen_parameter": 2.14, "slope_cm-1_per_GPa": 4.8, "kinetic_energy_and_motion": "O 85%; stretches Ti–O"}, {"frequency_cm-1": 415, "symmetry": "B3g", "allowed_in": "Raman", "gruneisen_parameter": 1.71, "slope_cm-1_per_GPa": 4.0, "kinetic_energy_and_motion": "O 94%; stretches Ti–O"}, {"frequency_cm-1": 419, "symmetry": "B1u", "allowed_in": "infrared", "gruneisen_parameter": 1.42, "slope_cm-1_per_GPa": 3.4, "kinetic_energy_and_motion": "O 66%, Ti 34%; stretches Ti–O"}, {"frequency_cm-1": 428, "symmetry": "B2u", "allowed_in": "infrared", "gruneisen_parameter": 1.68, "slope_cm-1_per_GPa": 4.1, "kinetic_energy_and_motion": "O 98%; stretches Ti–O"}, {"frequency_cm-1": 429, "symmetry": "Ag", "allowed_in": "Raman", "gruneisen_parameter": 1.32, "slope_cm-1_per_GPa": 3.2, "kinetic_energy_and_motion": "O 58%, Ti 40%; stretches Ti–O"}, {"frequency_cm-1": 440, "symmetry": "Au", "allowed_in": "neither Raman nor infrared", "gruneisen_parameter": 2.4, "slope_cm-1_per_GPa": 6.0, "kinetic_energy_and_motion": "O 98%; stretches Ti–O"}, {"frequency_cm-1": 442, "symmetry": "B3u", "allowed_in": "infrared", "gruneisen_parameter": 2.39, "slope_cm-1_per_GPa": 6.0, "kinetic_energy_and_motion": "O 98%; stretches Ti–O"}, {"frequency_cm-1": 447, "symmetry": "B2g", "allowed_in": "Raman", "gruneisen_parameter": 1.57, "slope_cm-1_per_GPa": 4.0, "kinetic_energy_and_motion": "O 97%; stretches Ti–O"}, {"frequency_cm-1": 452, "symmetry": "B1g", "allowed_in": "Raman", "gruneisen_parameter": 1.62, "slope_cm-1_per_GPa": 4.2, "kinetic_energy_and_motion": "O 95%; stretches Ti–O"}, {"frequency_cm-1": 474, "symmetry": "B1u", "allowed_in": "infrared", "gruneisen_parameter": 1.71, "slope_cm-1_per_GPa": 4.6, "kinetic_energy_and_motion": "O 96%; stretches Ti–O"}, {"frequency_cm-1": 485, "symmetry": "Ag", "allowed_in": "Raman", "gruneisen_parameter": 1.16, "slope_cm-1_per_GPa": 3.2, "kinetic_energy_and_motion": "O 60%, Ti 37%"}, {"frequency_cm-1": 502, "symmetry": "B3g", "allowed_in": "Raman", "gruneisen_parameter": 1.29, "slope_cm-1_per_GPa": 3.7, "kinetic_energy_and_motion": "O 95%; stretches Ti–O"}, {"frequency_cm-1": 536, "symmetry": "B2u", "allowed_in": "infrared", "gruneisen_parameter": 1.16, "slope_cm-1_per_GPa": 3.5, "kinetic_energy_and_motion": "O 94%"}, {"frequency_cm-1": 586, "symmetry": "Ag", "allowed_in": "Raman", "gruneisen_parameter": 1.03, "slope_cm-1_per_GPa": 3.4, "kinetic_energy_and_motion": "O 98%"}, {"frequency_cm-1": 636, "symmetry": "B1u", "allowed_in": "infrared", "gruneisen_parameter": 1.14, "slope_cm-1_per_GPa": 4.1, "kinetic_energy_and_motion": "O 100%; stretches Ti–O"}, {"frequency_cm-1": 665, "symmetry": "B2u", "allowed_in": "infrared", "gruneisen_parameter": 0.75, "slope_cm-1_per_GPa": 2.8, "kinetic_energy_and_motion": "O 72%, Ti 28%; stretches Ti–O"}, {"frequency_cm-1": 726, "symmetry": "B3g", "allowed_in": "Raman", "gruneisen_parameter": 1.18, "slope_cm-1_per_GPa": 4.8, "kinetic_energy_and_motion": "O 88%; stretches Ti–O"}], "bulk_modulus_GPa": 176, "percent_change_of_axes_for_1_percent_of_volume": {"a": 0.36, "b": 0.33, "c": 0.31}}, "ground_state": {"method": "r²SCAN+U", "program": "dft", "energy_above_hull_meV_per_atom": 0, "magnetic_order": "antiferromagnetic"}, "notes_on_the_results": {"notes": ["A separate calculation of its harmonic spectrum, by frozen waves, found no imaginary mode at its own wavevectors.", "The remaining notes are on the crystal's structure and ground state.", "Only estimates put some other structures of this formula higher, so one may still be lower. They rest on stored DFT results in the DFT code's r²SCAN+U+rVV10, shifted by a fit to the scale of the DFT code's r²SCAN+U. Only the shift depends on structures that a learned potential relaxed.", "The lowest calculated mixture of competing phases rests on the fitted energy of Ti, with which that metal's compounds are usually off by 0.1 eV for each of its atoms, and seldom by over 0.3. Alloys and other metal-rich compounds of Ti are left out in r²SCAN+U, and one of them might lower the mixture."]}, "run_times": {"this_property": ["r²SCAN+U relaxation in a fixed cell, 7 runs (28 atoms, 126 k-points, spin-polarised): from 20 s (1 step) to 98 s (4 steps) on 16 vCPUs, summing to 5.4 min.", "r²SCAN+U finite-difference Γ-point phonons with their ground state, 3 runs (28 atoms, 90 k-points, spin-polarised): 50 to 55 min each on 16 vCPUs (AMD EPYC), summing to 2.6 h.", "Together these used 43 vCPU-hours."]}}